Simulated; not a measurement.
{"formula": "Nd2AlO3N", "space_group": "I4mm", "property": "dielectric response", "method": {"name": "r²SCAN perturbation theory, at 0 K", "program": "our DFT code", "known_error": "In our tests against measurements, in r²SCAN, electronic permittivities of main-group and closed-shell compounds were typically 4% too high (65 crystals), and static ones from 20 to 40 were 16% off (20, mostly measured at room temperature); in oxides with 4f in the core, three electronic ones were within 7% and four static ones under 30 were 1 to 22% off."}, "notes": ["In our tests on crystals that have gaps under 1.5 eV and no Pb or Bi, the electronic permittivity was up to 40% off.", "The indices and the reflectance, at normal incidence, hold well below the gap and above the vibrations, and the polarisability is by Clausius and Mossotti's relation. A single permittivity is a mean over directions, and the single index and the reflectance follow from the mean electronic permittivity. The principal indices are listed lowest first, and the birefringence is their spread.", "Tensors have x along a and y in the plane of a and b, and a Born tensor is that of the atom at its site's listed position, with a row for each direction of the field. An element's sites are numbered in the structure's order.", "The listed frequencies are harmonic, at Γ and transverse, with each degenerate set given once. Stability away from Γ wasn't calculated.", "The static permittivity is for a cell that keeps its shape, so it leaves out any part from a piezoelectric strain.", "The remaining notes are on the crystal's structure and ground state.", "Nd is calculated as trivalent, with its 4f electrons held in the core, so their moment and levels are left out. Its PAW file is pslibrary's, regenerated with an added f projector that was set by agreement with VASP.", "The gap in r²SCAN is typically 20 to 30% too narrow, by our tests."], "caution": "Some of these results are doubtful; see the notes after them.", "values": {"static_permittivity": 27.4, "electronic_permittivity": 5.43, "ionic_permittivity": 21.9, "refractive_index": 2.33, "principal_refractive_indices": [2.307, 2.343, 2.343], "birefringence": 0.036, "reflectance_below_the_gap": 0.16, "electronic_polarisability_Å3_per_formula_unit": 12.3, "static_permittivity_tensor": [[28.1, 0, 0], [0, 28.1, 0], [0, 0, 25.8]], "electronic_permittivity_tensor": [[5.49, 0, 0], [0, 5.49, 0], [0, 0, 5.32]], "born_charges_e": [{"site": "Nd1", "mean": 3.96, "tensor": [[3.62, 0, 0], [0, 3.62, 0], [0, 0, 4.65]]}, {"site": "Nd2", "mean": 4.04, "tensor": [[4.21, 0, 0], [0, 4.21, 0], [0, 0, 3.69]]}, {"site": "Al", "mean": 3.06, "tensor": [[2.87, 0, 0], [0, 2.87, 0], [0, 0, 3.46]]}, {"site": "O1", "mean": -2.62, "tensor": [[-2.5, 0, 0], [0, -2.5, 0], [0, 0, -2.85]]}, {"site": "O2", "mean": -2.53, "tensor": [[-2.51, 0, 0], [0, -2.25, 0], [0, 0, -2.83]]}, {"site": "N", "mean": -3.39, "tensor": [[-3.43, 0, 0], [0, -3.43, 0], [0, 0, -3.29]]}], "infrared_active_frequencies_cm-1": [110, 191, 217, 251, 288, 304, 320, 454, 533, 632, 711], "permittivity_that_each_adds": [0.3, 12.7, 0.48, 1.78, 4.36, 0.04, 0.24, 1.65, 0.18, 0.04, 0.2], "other_optical_frequencies_cm-1": [349], "highest_polar_longitudinal_frequency_cm-1": 751}, "structure": {"cell": {"a": 3.711, "c": 12.541}, "sites": [["Nd", "2a", 0, 0, 0], ["Nd", "2a", 0, 0, 0.2881], ["Al", "2a", 0, 0, 0.6504], ["O", "2a", 0, 0, 0.4788], ["O", "4b", 0, 0.5, 0.1382], ["N", "2a", 0, 0, 0.811]], "relaxed_in": "r²SCAN", "starting_structure": "a measured one from the Crystallography Open Database"}, "ground_state": {"method": "r²SCAN", "program": "our DFT code", "energy_above_hull_meV_per_atom": 22, "magnetic_order_without_4f_moments": "none"}, "notes_on_the_results": {"notes": ["The least direct gap is only 1.43 eV in r²SCAN, whose gaps are usually too narrow, so the electronic permittivity and the figures that grow with it may be too large. In our tests r²SCAN's ε∞ was 7% above measurement in GaAs, but 29% in Cu₂O, whose band edge has d states.", "Of the 21.9 that the ions add to the mean permittivity, 12.7 comes from the vibration at 191 cm⁻¹ (kinetic energy 44% O, 22% N, 21% Nd and 12% Al), 4.36 from that at 288 cm⁻¹ (48% O and 48% Al) and 1.78 from that at 251 cm⁻¹ (36% O, 30% Nd and 29% Al). The lowest vibration that adds 0.1 or more is at 110 cm⁻¹ (99% Nd), and adds 0.30. The polar vibrations' mean frequency, weighted by what each adds and taken over inverse squares, is 215 cm⁻¹.", "The lowest optical vibration's kinetic energy is 99% Nd, and the highest one's 84% O and 16% Al."]}, "run_times": {"this_property": ["Our DFT code, r²SCAN DFPT Γ-point phonons, permittivity and Born charges with their ground state (7 atoms, 243 k-points, 400-point k-mesh for the field's response in a reduced basis, 1,176-point k-mesh for the sum of the electric susceptibility): 2.2 min on 16 vCPUs (AMD EPYC)."]}}